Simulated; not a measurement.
{"material": "amorphous Hf₅₄Y₃₈Al₈ oxynitride with 19% N", "family": "amorphous high-κ oxides", "design": {"base": "Hf", "second": "Y", "second_percent": 38, "third": "Al", "third_percent": 8, "fourth": null, "fourth_percent": 0, "nitrogen": 19}, "nominal_atomic_percent": {"Al": 3.06, "Hf": 20.64, "N": 11.74, "O": 50.04, "Y": 14.52}, "method": "One cell of this glass, which learned potentials quenched from the melt and DFT then relaxed. One cell's values scatter about the glass's. Springs kept the hot anions from pairing. So fast a quench leaves more disorder than a real glass has, and the composition may really crystallise or unmix. VASP then calculated the cells in r²SCAN+rVV10 at one k-point, without spin. A learned potential proposes how the ions follow a strain or a field, and directions in which it slides are pinned. That can leave one cell's modulus a fifth too high. The moduli are Voigt's averages, an upper bound. Neighbours are counted within 1.32 times the cation's usual distance to its three nearest anions, and their means are over the cations. The mean bond length averages each kind of bond's median. The formation energy is from the elements' crystals and molecules, with no correction. The electrons' responses are plain r²SCAN's. The spectrum is of independent electrons on a finer mesh, with the empty bands raised by HSE06's shift. Tauc's line is fitted where α is 30,000 to 200,000 per cm, and no gap is given where it ends well below the cells' lowest transitions. The index is at 633 nm, from ε∞ in a finite field, with that spectrum's dispersion.", "check_against_measurements": {"summary": "Against measurements on dense films and bulk glasses of oxides and oxynitrides, this method's mean error, and its root-mean-square error in a change, were: density 1% low and 5% (45 cases); Young's modulus 18% low and 21% (29 cases); index 1% high and 3% (34 cases); dielectric constant κ 3% low and 37% (76 cases); Tauc gap 13% low and 23% (31 cases, and 1 with no value). Over amorphous materials of all sorts, they were 1% high and 2% for 50 bond lengths, and 1% high and 13% for 53 coordination numbers. No formation energy or thermal conductivity was compared.", "properties": {"density": {"bar": "met", "least_change_taken_as_resolved": "12%"}, "Young's modulus": {"bar": "missed, with an error in a change of 21% (23% among films), against a bar of 11% and 64% for predicting no change", "least_change_taken_as_resolved": "26%"}, "refractive index": {"bar": "missed, with an error in a change of 4.1% among films, against a bar of 3.5% and 19% for predicting no change", "least_change_taken_as_resolved": "7%"}, "dielectric constant κ": {"bar": "missed, with an error in a change of 37% (45% among films), against a bar of 15% and 90% for predicting no change", "least_change_taken_as_resolved": "57%"}, "Tauc gap": {"bar": "missed, with an error in a change of 23%, against a bar of 9% and 39% for predicting no change", "least_change_taken_as_resolved": "26%"}, "mean bond length": {"bar": "missed, with an error in a change of 2.7% among films, against a bar of 2% and 22% for predicting no change", "least_change_taken_as_resolved": "4%"}, "mean coordination number": {"bar": "missed, with an error in a change of 13% (15% among films), against a bar of 10% and 69% for predicting no change", "least_change_taken_as_resolved": "17%"}}}, "atoms_in_the_cell": {"Al": 3, "Hf": 21, "N": 12, "O": 51, "Y": 15}, "density_g_per_cm3": 7.261, "youngs_modulus_gpa": 118.376, "mean_coordination": 5.692, "mean_bond_length_angstrom": 2.166, "formation_energy_ev_per_atom": -3.302, "bulk_modulus_gpa": 98.107, "shear_modulus_gpa": 45.568, "failures": [], "structure_from_the_learned_potential": {"cubic_cell_side_angstrom": 11.194, "positions_angstrom": {"Al": [[0.712, 2.419, 5.748], [4.583, 8.02, 4.73], [6.678, 7.775, 6.889]], "Hf": [[0.517, 5.132, 2.082], [6.316, 7.724, 10.676], [1.328, 7.26, 4.157], [10.263, 3.062, 8.173], [6.148, 4.042, 6.845], [8.587, 3.615, 1.598], [9.564, 8.251, 5.655], [3.204, 6.546, 0.71], [7.153, 10.208, 4.701], [10.445, 1.237, 0.174], [0.591, 8.486, 7.767], [4.456, 10.931, 2.971], [1.332, 3.584, 10.464], [11.018, 6.402, 10.475], [5.663, 0.056, 8.088], [8.47, 5.974, 8.181], [4.269, 2.874, 9.142], [4.697, 2.768, 1.175], [9.683, 0.475, 3.503], [3.457, 9.039, 7.292], [3.856, 10.37, 10.825]], "N": [[7.551, 8.273, 5.311], [4.761, 0.56, 1.081], [5.768, 2.153, 7.781], [10.74, 6.339, 3.538], [9.901, 10.069, 4.71], [0.054, 2.132, 9.754], [8.442, 4.064, 8.582], [2.831, 0.269, 3.908], [1.539, 5.508, 0.139], [8.568, 1.926, 0.434], [1.643, 10.096, 7.43], [9.754, 9.125, 7.485]], "O": [[5.193, 3.551, 5.12], [9.89, 5.104, 0.905], [0.219, 4.862, 9.02], [4.743, 6.455, 4.022], [0.415, 2.97, 1.059], [10.232, 10.557, 10.785], [2.313, 7.349, 7.862], [6.897, 0.031, 9.725], [0.211, 8.204, 9.731], [9.006, 1.483, 8.307], [2.279, 3.079, 8.641], [9.566, 6.287, 6.55], [5.475, 9.27, 0.381], [0.171, 1.376, 7.092], [6.563, 3.352, 2.105], [3.709, 2.601, 2.931], [5.401, 9.304, 3.779], [0.447, 8.09, 5.775], [7.031, 10.591, 6.748], [9.198, 2.695, 3.212], [2.178, 5.813, 5.377], [5.666, 3.169, 10.56], [7.793, 3.783, 5.68], [5.033, 8.048, 6.456], [8.31, 0.916, 5.028], [10.927, 3.774, 6.304], [4.267, 4.911, 1.625], [8.195, 5.252, 3.066], [6.751, 5.989, 7.106], [2.218, 6.272, 2.597], [4.504, 9.542, 8.992], [4.357, 4.514, 7.851], [1.914, 10.959, 10.835], [1.128, 9.002, 3.116], [3.907, 0.82, 9.306], [7.925, 10.796, 2.779], [2.383, 2.955, 5.771], [9.121, 6.766, 9.912], [2.855, 8.6, 0.576], [7.141, 7.944, 8.685], [2.955, 8.622, 5.132], [5.697, 0.69, 4.217], [4.212, 10.909, 6.664], [0.229, 1.331, 4.434], [10.864, 7.548, 0.962], [7.005, 6.507, 0.935], [3.122, 2.893, 11.092], [1.197, 3.854, 3.418], [4.65, 6.67, 10.579], [11.111, 0.337, 1.96], [8.021, 8.823, 0.334]], "Y": [[4.003, 1.553, 5.468], [9.383, 0.083, 6.798], [6.089, 5.588, 2.612], [1.243, 10.254, 4.916], [7.11, 10.805, 0.703], [8.999, 7.062, 1.876], [7.488, 2.278, 9.611], [1.625, 0.746, 8.772], [1.589, 1.828, 2.695], [9.165, 9.054, 9.666], [3.293, 4.587, 3.984], [9.578, 4.824, 4.868], [7.055, 2.476, 4.179], [0.785, 9.471, 0.945], [2.235, 5.09, 7.367]]}}, "structure_relaxed_by_dft": {"cubic_cell_side_angstrom": 11.202, "positions_angstrom": {"Al": [[0.714, 2.41, 5.752], [4.589, 8.032, 4.743], [6.667, 7.763, 6.912]], "Hf": [[0.518, 5.138, 2.091], [6.316, 7.74, 10.692], [1.336, 7.273, 4.167], [10.277, 3.051, 8.174], [6.151, 4.04, 6.844], [8.591, 3.628, 1.597], [9.562, 8.244, 5.653], [3.2, 6.56, 0.73], [7.192, 10.209, 4.702], [10.46, 1.243, 0.177], [0.589, 8.469, 7.768], [4.487, 10.922, 2.972], [1.336, 3.59, 10.469], [11.016, 6.406, 10.489], [5.665, 0.05, 8.094], [8.469, 5.974, 8.184], [4.279, 2.879, 9.156], [4.705, 2.796, 1.172], [9.685, 0.495, 3.497], [3.46, 9.04, 7.306], [3.868, 10.395, 10.832]], "N": [[7.541, 8.266, 5.345], [4.775, 0.579, 1.077], [5.785, 2.152, 7.788], [10.747, 6.341, 3.535], [9.837, 10.061, 4.697], [0.057, 2.128, 9.753], [8.446, 4.065, 8.58], [2.855, 0.254, 3.901], [1.543, 5.522, 0.14], [8.57, 1.924, 0.439], [1.628, 10.092, 7.433], [9.754, 9.118, 7.494]], "O": [[5.199, 3.549, 5.12], [9.907, 5.116, 0.899], [0.201, 4.858, 9.041], [4.724, 6.471, 4.021], [0.42, 2.975, 1.048], [10.223, 10.572, 10.807], [2.313, 7.345, 7.852], [6.913, 0.016, 9.716], [0.197, 8.208, 9.734], [9.017, 1.482, 8.302], [2.282, 3.079, 8.65], [9.576, 6.278, 6.555], [5.47, 9.289, 0.392], [0.177, 1.38, 7.101], [6.574, 3.357, 2.106], [3.713, 2.617, 2.929], [5.43, 9.3, 3.796], [0.438, 8.104, 5.77], [7.028, 10.626, 6.726], [9.225, 2.709, 3.208], [2.178, 5.813, 5.38], [5.689, 3.166, 10.569], [7.794, 3.807, 5.662], [5.031, 8.055, 6.468], [8.344, 0.951, 5.038], [10.954, 3.775, 6.311], [4.279, 4.929, 1.639], [8.218, 5.241, 3.05], [6.745, 5.98, 7.114], [2.214, 6.265, 2.605], [4.507, 9.548, 9.002], [4.362, 4.504, 7.852], [1.918, 10.978, 10.838], [1.117, 9.008, 3.119], [3.935, 0.825, 9.32], [7.921, 10.864, 2.773], [2.384, 2.936, 5.774], [9.12, 6.764, 9.921], [2.864, 8.622, 0.611], [7.124, 7.93, 8.701], [2.957, 8.622, 5.135], [5.712, 0.687, 4.222], [4.185, 10.927, 6.689], [0.236, 1.31, 4.444], [10.865, 7.568, 0.955], [6.99, 6.525, 0.959], [3.134, 2.917, 11.092], [1.18, 3.849, 3.43], [4.649, 6.684, 10.601], [11.126, 0.342, 1.966], [8.011, 8.827, 0.334]], "Y": [[4.02, 1.556, 5.472], [9.388, 0.076, 6.802], [6.105, 5.592, 2.644], [1.252, 10.265, 4.915], [7.123, 10.834, 0.693], [9.001, 7.076, 1.865], [7.5, 2.275, 9.607], [1.64, 0.746, 8.779], [1.599, 1.826, 2.693], [9.167, 9.062, 9.68], [3.293, 4.588, 3.984], [9.607, 4.807, 4.87], [7.063, 2.474, 4.175], [0.782, 9.484, 0.944], [2.238, 5.069, 7.36]]}}, "run_times": ["melt and quench on the learned potential PET-MAD-S 1.6, 5 runs (102 atoms): 5,350 to 8,673 s each on 4 vCPUs (AMD EPYC).", "r²SCAN+rVV10 relaxation in VASP, 6 runs (102 atoms): 270 to 1,418 s each on 16 vCPUs (AMD EPYC, Intel Xeon).", "r²SCAN response to a field in VASP, 4 runs (102 atoms): 1,248 to 1,369 s each on 16 vCPUs (AMD EPYC, Intel Xeon).", "r²SCAN+rVV10 force constants in VASP, 4 runs (102 atoms): 494 to 655 s each on 16 vCPUs (Intel Xeon).", "r²SCAN+rVV10 elastic constants in VASP, 6 runs (102 atoms): 856 to 2,097 s each on 16 vCPUs (AMD EPYC, Intel Xeon).", "HSE06 levels in VASP, 4 runs (102 atoms): 267 to 304 s each on 16 vCPUs (AMD EPYC, Intel Xeon).", "r²SCAN optical spectrum in VASP, 4 runs (102 atoms): 650 to 1,498 s each on 16 vCPUs (AMD EPYC).", "melt and quench on the learned potential PET-MAD-S 1.6 (with VASP's single points, to correct its pressure) (102 atoms): 8,596 s on 4 vCPUs (AMD EPYC)."]}